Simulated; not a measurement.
{"formula": "Ba2ZnBiAs", "space_group": "Cmc2_1", "property": "band gap", "method": {"name": "HSE06, without phonons or spin–orbit coupling, but for the values that name the coupling", "program": "dft", "known_error": "In our tests on 27 semiconductors to which it gave under 1 eV, HSE06 missed the measured gap by 0.2 eV on average."}, "notes": ["The change that spin–orbit coupling makes to the gap is from HSE06 made self-consistent with it.", "In our tests on 16 gaps under 4 eV, HSE06 with the coupling was 0.2 eV narrower than measured on average, and it can be 1 eV narrower in an ionic crystal."], "caution": "Some of these results are doubtful; see the notes after them.", "values": {"band_gap_eV": 0.14, "gap_type": "direct", "valence_top_at": "Γ", "conduction_bottom_at": "Γ", "least_direct_gap_eV": 0.14, "band_gap_with_spin_orbit_eV": 0.0}, "structure": {"cell": {"a": 4.634, "b": 17.322, "c": 8.446}, "sites": [["Ba", "4a", 0, 0.0349, 0], ["Ba", "4a", 0, 0.225, 0.3626], ["Zn", "4a", 0, 0.4074, 0.1479], ["Bi", "4a", 0, 0.4266, 0.7958], ["As", "4a", 0, 0.1576, 0.7189]], "relaxed_in": "r²SCAN+rVV10", "starting_structure": "a calculated one from the Open Quantum Materials Database"}, "ground_state": {"method": "r²SCAN+rVV10", "program": "dft", "energy_above_hull_meV_per_atom": 62, "band_gap_eV": 0.0, "band_gap_with_spin_orbit_eV": 0.0, "magnetic_order": "none"}, "notes_on_the_results": {"notes": ["With the coupling, any gap is under 0.05 eV.", "The remaining notes are on the crystal's structure and ground state.", "The ground state's bands, in r²SCAN+rVV10, touch or overlap only slightly, and that functional can close a real gap."]}, "run_times": {"this_property": ["HSE06 single point with band energies, 9 runs (10 atoms): from 18 s (12 k-points, bands at 4 k-points) to 35 s (48 k-points, bands at 4 k-points) on 16 vCPUs (AMD EPYC), summing to 4.0 min.", "HSE06+SOC single point with band energies (10 atoms, 36 k-points, bands at 2 k-points): 3.0 min on 32 vCPUs (AMD EPYC).", "Together these used 2.6 vCPU-hours."]}}